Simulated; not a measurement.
{"formula": "CuAlP2Se6", "space_group": "R3", "property": "lattice thermal conductivity", "of": {"temperature_K": 300}, "method": {"name": "the phonons' Boltzmann equation with three-phonon, four-phonon and isotope scattering, and wave-like tunnelling between branches, on forces from r²SCAN+rVV10", "program": "The DFT code, phono3py 4.13 and FourPhonon 1.3, with our own scripts for the force constants", "known_error": "In our test of r²SCAN+rVV10 near 300 K on 14 crystals of layers or chains, and none of molecules, it was typically a factor of 1.4 from the measured value, and mostly too high."}, "notes": ["The crystal is taken as perfectly ordered, and any mixing of its elements on one kind of site, as in a solid solution, would usually lower the conductivity, and greatly if their masses differ widely.", "The conductivity is a mean over directions, for the perfect lattice as it is at 0 K, whether or not that survives to this temperature.", "The force constants were fitted to the forces in 142 randomly displaced supercells, with Born charges found by perturbation theory with r²SCAN.", "Across weak bonds the value is the least sure: in three layered crystals, other random supercells moved it by 11 to 24%, and the ratio of the best direction to the worst by up to 37%.", "The strongest bonds set the cubic forces' share, which says little of a loosely held atom.", "The carriers' medians are weighted by the heat that each mode carries, and that of the free path needn't be the product of the other two. These medians follow whichever modes still carry the heat, so more scattering can raise them.", "The carriers' speed along a direction is only its part that way, and the figures that name no direction are of the mean.", "Branches are counted from the lowest at each wavevector.", "The phonons' mesh has 1,089 wavevectors, and a listed mode's share of the heat is that of all its equivalent wavevectors together. The modes nearest Γ also stand for the longer waves that the mesh misses, so their shares, and those of the lowest frequencies, depend on the mesh. The four-phonon rates are sampled at random, so the lifetime and share of a mode that is scattered mostly that way can be far off.", "Tunnelling between branches is in the conductivity, and is left out of the shares of the heat and of the medians.", "An element's sites are numbered in the order in which the structure lists them.", "Wavevectors q are in the reciprocal axes of the conventional cell.", "The remaining notes are on the crystal's structure and ground state.", "r²SCAN+rVV10 puts Cu's and Ag's filled d levels too high, so such a compound's gap is typically 0.6 to 1.1 eV too narrow, and can close."], "caution": "The crystal's structure or ground state is in some doubt; see the notes after the results.", "structure": {"cell": {"a": 6.299, "c": 20.07}, "sites": [["Cu", "3a", 0, 0, 0], ["Al", "3a", 0, 0, 0.4033], ["P", "3a", 0, 0, 0.6747], ["P", "3a", 0, 0, 0.7848], ["Se", "9b", 0.0105, 0.3477, 0.1454], ["Se", "9b", 0.0252, 0.6497, 0.9774]], "relaxed_in": "r²SCAN+rVV10", "starting_structure": "a calculated one from the Materials Project"}, "values": {"conductivity_W_per_m_K": 2.0, "conductivity_by_axis_W_per_m_K": {"a": 2.6, "b": 2.6, "c": 0.66}, "isotopically_pure_conductivity_W_per_m_K": 2.0, "conductivity_in_100_nm_grains_W_per_m_K": 1.4, "conductivity_by_axis_within_one_100_nm_grain_W_per_m_K": {"a": 1.9, "b": 1.9, "c": 0.44}, "frequency_below_which_heat_is_carried_in_100_nm_grains_cm-1": {"50%": 44, "90%": 87}, "percent_of_heat_by_the_lowest_three_branches_in_100_nm_grains": 64, "lattice_thermal_diffusivity_mm2_per_s": 1.2, "isochoric_heat_capacity_MJ_per_m3_K": 1.63, "heat_carriers": {"median_free_path_nm": 29, "median_speed_km_per_s": 2.0, "median_lifetime_ps": 14, "percent_of_heat_capacity_that_carries_half_the_heat": 0.87}, "heat_carriers_along_the_best_direction": {"median_speed_km_per_s": 1.6, "median_lifetime_ps": 13, "percent_of_heat_capacity_that_carries_half_the_heat": 0.62}, "heat_carriers_along_the_worst_direction": {"median_speed_km_per_s": 1.4, "median_lifetime_ps": 25, "percent_of_heat_capacity_that_carries_half_the_heat": 0.12}, "frequency_below_which_heat_is_carried_cm-1": {"50%": 32, "90%": 79}, "percent_of_heat_by_frequency_cm-1": {"0 to 10": 4, "10 to 20": 18, "20 to 30": 22, "30 to 40": 14, "40 to 50": 7, "50 to 60": 12, "60 to 70": 8, "70 to 80": 5, "80 to 90": 3, "90 to 100": 2, "over 100": 5}, "percent_of_heat_by_branch": {"1": 22, "2": 30, "3": 21, "4": 9, "5": 5, "6": 4, "7 to 30": 9}, "modes_that_carry_the_most_heat": [{"branch": 2, "at": "q = (1/11, 0, 0)", "equivalent_wavevectors": 6, "frequency_cm-1": 16, "speed_km_per_s": 2.9, "lifetime_ps": 66, "percent_of_heat": 5.2}, {"branch": 3, "at": "q = (1/11, 0, 0)", "equivalent_wavevectors": 6, "frequency_cm-1": 27, "speed_km_per_s": 4.6, "lifetime_ps": 18, "percent_of_heat": 3.5}, {"branch": 2, "at": "q = (1/11, 0, 1/3)", "equivalent_wavevectors": 6, "frequency_cm-1": 18, "speed_km_per_s": 2.7, "lifetime_ps": 53, "percent_of_heat": 3.3}, {"branch": 2, "at": "q = (0, 1/11, 1/3)", "equivalent_wavevectors": 6, "frequency_cm-1": 18, "speed_km_per_s": 2.7, "lifetime_ps": 50, "percent_of_heat": 3.0}, {"branch": 3, "at": "q = (0, 1/11, 1/3)", "equivalent_wavevectors": 6, "frequency_cm-1": 28, "speed_km_per_s": 4.3, "lifetime_ps": 17, "percent_of_heat": 2.7}, {"branch": 3, "at": "q = (1/11, 0, 1/3)", "equivalent_wavevectors": 6, "frequency_cm-1": 28, "speed_km_per_s": 4.3, "lifetime_ps": 17, "percent_of_heat": 2.6}, {"branch": 1, "at": "q = (1/11, 0, 0)", "equivalent_wavevectors": 6, "frequency_cm-1": 8, "speed_km_per_s": 1.5, "lifetime_ps": 110, "percent_of_heat": 2.4}, {"branch": 1, "at": "q = (0, 1/11, 1/3)", "equivalent_wavevectors": 6, "frequency_cm-1": 16, "speed_km_per_s": 2.1, "lifetime_ps": 38, "percent_of_heat": 1.5}], "heat_capacity_weighted_anharmonic_linewidth_percent_of_frequency": 2.5, "cubic_forces_at_classical_thermal_displacements_percent_of_harmonic": 17, "four_phonon_percent_of_heat_carrying_phonons_scattering": 19, "tunnelling_percent_of_conductivity": 5}, "ground_state": {"method": "r²SCAN+rVV10", "program": "dft", "energy_above_hull_meV_per_atom": 0, "magnetic_order": "none"}, "notes_on_the_results": {"notes": ["The conductivity would be 33% higher without four-phonon scattering, and 2% lower in the relaxation-time approximation.", "Our own correction for the longest sound waves, which phono3py's mesh samples poorly, gives 11% of the conductivity.", "The grains' walls are taken to scatter every phonon. The conductivity in grains includes 0.09 W/(m K) of tunnelling, which was calculated again with the walls' scattering added to the modes' widths. The values by axis within one grain include tunnelling.", "Tunnelling isn't calculated again for the mean values without four-phonon scattering and with one isotope of each element, but is held at 0.09 W/(m K).", "By the fitted force constants, the lowest optical mode at Γ is 46 cm⁻¹, moving the atoms mostly along c, with 84% of its kinetic energy on Cu and 14% on Se; and the lowest mode of the waves that double the cell, at q = (0, 0, 3/2), is 23 cm⁻¹, moving the atoms mostly perpendicular to c, with 75% of its kinetic energy on Se (37% on Se2 and 37% on Se1), 11% on Cu and 10% on P. Under 40 cm⁻¹ the fit can be off by tens of cm⁻¹, and can hide a weak instability. A mode can be low because its atoms are heavy, so these shares needn't show which atom is held most loosely.", "A separate calculation of its harmonic spectrum, by frozen waves, found no imaginary mode at its own wavevectors.", "The remaining notes are on the crystal's structure and ground state.", "The crystal's relaxation moved far from the starting structure."]}, "run_times": {"this_property": ["Drawing of randomly displaced supercells: 2 s on 4 vCPUs (AMD EPYC).", "r²SCAN+rVV10 single point, 146 runs: from 6 s (30 atoms, 9 k-points) to 42 s (50 atoms, 18 k-points) on 16 vCPUs (AMD EPYC), summing to 38 min.", "r²SCAN DFPT permittivity and Born charges with their ground state (10 atoms, 81 k-points, further k-points of its own for the field's response): 3.8 min on 4 vCPUs (Intel Xeon Platinum 8488C).", "phono3py and FourPhonon, phonon Boltzmann transport with three-phonon scattering and randomly sampled four-phonon processes, after a fit of force constants to given forces (10 atoms, 1,089 three-phonon q-points): 4.8 min on 16 vCPUs (AMD EPYC).", "Together these used 12 vCPU-hours."]}}